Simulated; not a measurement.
{"formula": "Hf2IrCu", "space_group": "Fm-3m", "property": "Mössbauer parameters", "of": {"nucleus": "193Ir"}, "method": {"name": "r²SCAN", "program": "dft", "known_error": "In our tests its isomer shifts missed 7 measured ones by 0.12 mm/s on average, of a range of 2.5, but none was in an alloy."}, "notes": ["The parameters are for atoms at rest. They are calculated with harder PAW data than usual. Velocities are for the γ ray of 73 keV.", "The isomer shift is against Ir metal, from the density at the nucleus by a straight line that is fitted to the measured shifts of 7 sites. So few sites make the known error itself unsure, and five of them are complex ions, which we calculated in salts of our own choice.", "The values leave out spin–orbit coupling."], "structure": {"cell": {"a": 6.497}, "sites": [["Hf", "8c", 0.25, 0.25, 0.25], ["Ir", "4a", 0, 0, 0], ["Cu", "4b", 0.5, 0.5, 0.5]], "relaxed_in": "r²SCAN", "starting_structure": "a calculated one from the Materials Project"}, "values": {"sites": {"Ir": {"isomer_shift_mm_per_s": 2.05, "quadrupole_splitting_mm_per_s": 0}}}, "ground_state": {"method": "r²SCAN", "program": "dft", "energy_above_hull_meV_per_atom": 61, "magnetic_order": "none"}, "notes_on_the_results": {"notes": ["By Löwdin's projections, Ir's d orbitals hold 7.94 electrons. These counts move charge from anions to cations, so they compare only between sites with like neighbours, and to about 0.03 electron.", "The remaining notes are on the crystal's structure and ground state.", "The crystal lies 61 meV per atom above another structure of this formula, one built by analogy with a form of Hf₂IrGa, in space group P2_1/m."]}, "run_times": {"this_property": ["r²SCAN single point with electric field gradients, 2 runs (4 atoms, 800 eV cutoff): 46 s (18×18×18 k-mesh) and 1.7 min (24×24×24 k-mesh) on 4 vCPUs (Intel Xeon).", "r²SCAN single point (4 atoms, 15×15×15 k-mesh): 18 s on 4 vCPUs (Intel Xeon).", "Together these used 11 vCPU-minutes."]}}